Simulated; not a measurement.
{"compound": "Li2(hmds)2(C4H10O)2", "formula": "C20H56Li2N2O2Si4", "g_per_mol": 482.9, "ligands_with_charges_guessed_from_their_bond_lengths": {"hmds": "C[Si](C)(C)[N-][Si](C)(C)C, bound by 1 N to 2 metal atoms", "C4H10O": "CCOCC, bound by 1 O"}, "crystal": "The start is a measured structure (at 198 K, Boyle and Scott, 1998, doi:10.1107/S0108270198099697; COD 2007273). As it's used here, it's in P-4n2 and is made of molecules, with 2 C20H56Li2N2O2Si4 in a primitive cell.", "method": "Plane-wave PAW DFT in VASP 6.6.1, at 520 eV, without spin–orbit coupling. rev-vdW-DF2 relaxed the crystal, with its cell and in its starting symmetry unless a mode at Γ proved clearly unstable, and the free molecule. r²SCAN-D4, r²SCAN+rVV10 and, in all but the dearest crystals, PBE0-D4 are single points on those structures. The compound is taken to stay this crystal and to evaporate whole: melting, other crystal forms, the loss of a ligand and decomposition weren't calculated, so a value doesn't show that it can be sublimed. Each molecule is in a cube that keeps it over 9 Å from its images, with a dipole correction. The crystal's k-mesh is 2×2×1 for its energies, in a primitive cell of 9.6×9.6×16.7 Å, and repeats over at least 10.5 Å for its relaxation. PBE0's exact exchange is cut off at 7 Å in both phases. No other size of molecule was tried in the vapour. Every method shares rev-vdW-DF2's harmonic vibrations. The crystal has no thermal expansion or disorder, which overstates the entropy of sublimation and the pressure. The gas is ideal, with one conformer and any mirror image. Above its melting point the real pressure is the liquid's, which is lower. The vibrations come from finite differences, of 0.007 Å in the gas and 0.007 Å in the crystal, in a cell of 344 atoms at one k-point, with Phonopy and no dipole–dipole correction. Imaginary modes count as real, and none as under 8 cm⁻¹. By our own approximation, each group that can turn has a weak further spring, so that its entropy tends to a free rotor's and doesn't grow without limit.", "known_errors": ["In a check against measurements, rev-vdW-DF2 met our marks for enthalpies and temperatures, but missed our mark for changes between like compounds. They're mostly halides, carbonyls, cyclopentadienyls and β-diketonates, with no amide or alkoxide. Some vibrations, single points and gases' shapes were redone after its first scores.", "On 69 measured crystals the enthalpy's mean error was 13% in rev-vdW-DF2, 13% in r²SCAN-D4, 19% in r²SCAN+rVV10 and 11% in PBE0-D4, with biases of +8%, +3%, +17% and +3%. Part of that is the measurements', as two of one compound differ by 13% on average, in the 39 that have several. In rev-vdW-DF2 the change between 92 like pairs was off by 14 kJ/mol (81% of its mean size), with the right sign in 40 of the 53 changes of 10 kJ/mol or more.", "On 29, the kelvins at which a measured pressure is reached were off by 8%, 12%, 8% and 12%, in that order of methods, and the pressures by a mean 1.0, 1.6, 1.0 and 1.7 powers of ten. For the 16 metal-organics, hypothetical packings included, log10 of the calculated pressure over the measured one averaged +1.2, +1.9, +0.1 and +2.4, and 9 M(acac)3's entropies of sublimation were 12 to 20% too high, which r²SCAN+rVV10's high enthalpies offset.", "Hypothetical packings were off by 24% in 25 enthalpies and 15% in 6 temperatures, in rev-vdW-DF2. The worst temperature, ZrBr4's, was off by -44%.", "A second DFT program, our DFT code, repeated 44 early crystals' static energies on the same structures. It differed by a mean 1.5% in r²SCAN+rVV10, but was always lower in rev-vdW-DF2: by 4 to 7% for compounds with carbon, and by up to 18% for halides.", "In small crystals, 680 eV (six tested) or finer grids (five) moved the static energies by 0.6% at most. Another 3 Å on the least vacuum and the mesh's least repeat (eleven) moved them by up to 0.3%, or 2% in SbI3. A larger cell for the vibrations moved six crystals' entropies by up to 1.6%, and their lowest optical modes by up to 7%, but in 39 whose first cell had forces of over 0.04 eV/Å it moved the entropy by up to 6%, and in 17 of those a low mode by 10 to 58%. ", "For a random 30 early molecules of over 35 atoms, a longer search of the gas's shapes, from another seed, gained at most 0.6 kJ/mol (0.3% of the static energy). "], "spin": {"net_unpaired_electrons": "0", "about": "No other spin of the crystal's own molecule was calculated. The monomer's spin was chosen separately."}, "sublimation": [{"change": "Li2(hmds)2(C4H10O)2, crystal → Li2(hmds)2(C4H10O)2, gas", "static_energy_kJ_per_mol": {"rev-vdW-DF2": 153.3, "r²SCAN-D4": 131.6, "r²SCAN+rVV10": 152.3, "PBE0-D4": 125.1, "range": "28.2 kJ/mol, 20% of their mean size"}, "enthalpy_at_298_K_kJ_per_mol": {"rev-vdW-DF2": 151.0, "r²SCAN-D4": 129.3, "r²SCAN+rVV10": 150.0, "PBE0-D4": 122.8, "range": "28.2 kJ/mol, 20% of their mean size"}, "entropy_at_298_K_and_1_bar_J_per_mol_K": 257, "zero_point_change_kJ_per_mol": -1.9}, {"change": "1/2 Li2(hmds)2(C4H10O)2, crystal → LiC10H28NOSi2 (the monomer), gas", "static_energy_kJ_per_mol": {"rev-vdW-DF2": 158.4, "r²SCAN-D4": 148.9, "r²SCAN+rVV10": 161.6, "PBE0-D4": 147.0, "range": "14.6 kJ/mol, 9% of their mean size"}, "enthalpy_at_298_K_kJ_per_mol": {"rev-vdW-DF2": 152.6, "r²SCAN-D4": 143.1, "r²SCAN+rVV10": 155.8, "PBE0-D4": 141.2, "range": "14.6 kJ/mol, 10% of their mean size"}, "entropy_at_298_K_and_1_bar_J_per_mol_K": 277, "zero_point_change_kJ_per_mol": -6.8}], "vapour_pressure_over_the_crystal": {"°C": [25, 125, 175, 225], "log10_Pa": {"r²SCAN-D4": [-4.2, 1.5, 4.9], "r²SCAN+rVV10": [-7.5, -0.8, 1.4, 3.2], "PBE0-D4": [-3.1, 2.3, 4.1, 5.5]}, "K_at_which_it_is_133_Pa_(1_Torr)": {"rev-vdW-DF2": 460, "r²SCAN-D4": 413, "r²SCAN+rVV10": 467, "PBE0-D4": 394, "range": "73 K, 17% of their mean size"}, "share_of_the_molecules_there": {"Li2(hmds)2(C4H10O)2": {"rev-vdW-DF2": 0.12, "r²SCAN-D4": 0.83, "r²SCAN+rVV10": 0.28, "PBE0-D4": 0.96}, "LiC10H28NOSi2 (the monomer)": {"rev-vdW-DF2": 0.88, "r²SCAN-D4": 0.17, "r²SCAN+rVV10": 0.72, "PBE0-D4": 0.038}}}, "parts_of_the_first_static_energy_kJ_per_mol": {"parting_the_rigid_molecules_in_rev-vdW-DF2": 159.0, "their_relaxing_in_the_gas_in_rev-vdW-DF2": -5.7, "the_D4_term_of_r²SCAN-D4": 93.2, "the_D4_term_of_PBE0-D4": 144.8}, "in_rev-vdW-DF2": {"mean_bonds_Å": {"measured": {"Li–O": 1.938, "Li to Li (bridged, and perhaps no bond)": 2.454, "Li–N": 2.038}, "relaxed_crystal": {"Li–O": 1.925, "Li to Li (bridged, and perhaps no bond)": 2.439, "Li–N": 2.021}, "gas": {"Li–O": 1.927, "Li to Li (bridged, and perhaps no bond)": 2.407, "Li–N": 2.018}}, "crystal": {"density_g_per_cm3": 1.033, "short_contacts_between_molecules_Å": {"H···H": 2.19, "C···H": 3.07, "C···C": 3.66}, "lowest_optical_modes_at_Γ_cm-1": "30 30 33 40 40 41 46 46 47 48 53 53", "space_group": "P-4n2", "hall_symbol": "P -4 -2n", "cell_Å_and_degrees": [9.641, 9.641, 16.707, 90.0, 90.0, 90.0], "fractional_sites": "Si 0.9159 0.3690 0.6037; O 0.2306 0.2694 0.7500; N 0.0000 0.5000 0.6535; C 0.4500 0.2353 0.6751; C 0.2935 0.2186 0.6770; C 0.7329 0.4203 0.5753; C 0.9044 0.2058 0.6673; C 0.0027 0.3073 0.5079; Li 0.0894 0.4106 0.7500; H 0.4883 0.2093 0.6148; H 0.5031 0.1668 0.7181; H 0.4800 0.3431 0.6882; H 0.2451 0.2812 0.6295; H 0.2629 0.1094 0.6675; H 0.6724 0.4532 0.6280; H 0.6760 0.3345 0.5465; H 0.7337 0.5081 0.5329; H 0.0043 0.1500 0.6695; H 0.8279 0.1344 0.6403; H 0.8714 0.2247 0.7296; H 0.1121 0.2790 0.5181; H 0.9498 0.2136 0.4852; H 0.0007 0.3857 0.4599"}, "gas": {"Li2(hmds)2(C4H10O)2": {"search": "The learned potential OrbMol-v2 relaxed 40 shaken starts, with any groups turned, and no other isomer tried. DFT relaxed the shape that it has in the crystal's start, and the potential's lowest. They ended within 0.3 kJ/mol.", "ligand_atoms_at_bonding_distance": "Li has 2 N and 1 O (×2)", "dipole_D": 0.0, "symmetry_within_0.3_Å": {"symmetry_number": 4, "is_chiral": true}, "lowest_modes_cm-1": "19 27 34 34 43 44 47 53 54 55 56 63", "structure_Å": "Si 0.470 1.886 -2.114; Si -2.117 1.856 -0.568; Si -0.071 -1.449 2.478; Si 1.718 -2.293 0.203; O 1.799 1.968 1.641; O -1.799 -1.968 -1.641; N -0.546 1.240 -0.889; N 0.546 -1.240 0.889; C 1.190 4.014 2.903; C 4.243 1.931 2.054; C -1.917 -2.363 -4.086; C -3.516 -3.582 -0.871; C 1.614 3.400 1.579; C 2.859 1.493 2.502; C -2.417 -1.575 -2.887; C -2.055 -3.318 -1.194; C 0.143 1.128 -3.821; C 2.299 1.559 -1.712; C 0.377 3.768 -2.345; C -2.104 3.327 0.628; C -3.214 0.519 0.223; C -3.100 2.420 -2.090; C -1.535 -2.652 2.550; C 1.181 -2.064 3.766; C -0.687 0.205 3.184; C 3.496 -1.804 0.643; C 1.543 -4.124 0.668; C 1.601 -2.283 -1.694; Li 0.691 0.756 0.631; Li -0.691 -0.756 -0.631; H 0.294 3.511 3.298; H 0.945 5.075 2.745; H 1.984 3.967 3.662; H 4.998 1.427 2.678; H 4.397 3.015 2.160; H 4.422 1.649 1.006; H -2.333 -1.922 -5.005; H -2.226 -3.418 -4.056; H -0.819 -2.318 -4.152; H -3.610 -4.580 -0.418; H -4.155 -3.564 -1.767; H -3.897 -2.842 -0.151; H 0.827 3.534 0.823; H 2.535 3.875 1.196; H 2.767 0.399 2.457; H 2.657 1.806 3.542; H -2.158 -0.512 -2.989; H -3.516 -1.646 -2.793; H -1.437 -3.421 -0.291; H -1.676 -4.034 -1.945; H 0.280 0.034 -3.814; H 0.828 1.542 -4.581; H -0.888 1.337 -4.155; H 2.658 2.220 -0.906; H 2.917 1.766 -2.602; H 2.512 0.521 -1.410; H 0.591 4.306 -1.406; H 1.127 4.092 -3.086; H -0.607 4.108 -2.704; H -1.643 3.063 1.595; H -3.127 3.683 0.837; H -1.539 4.175 0.205; H -3.534 -0.229 -0.520; H -4.127 0.983 0.632; H -2.731 -0.022 1.053; H -3.197 1.614 -2.836; H -2.648 3.287 -2.595; H -4.122 2.711 -1.789; H -2.368 -2.318 1.909; H -1.927 -2.744 3.577; H -1.236 -3.660 2.218; H 2.062 -1.403 3.827; H 1.544 -3.082 3.559; H 0.713 -2.078 4.766; H 0.154 0.857 3.472; H -1.283 0.021 4.093; H -1.327 0.775 2.491; H 3.731 -0.779 0.310; H 4.227 -2.480 0.166; H 3.662 -1.852 1.732; H 0.544 -4.516 0.415; H 1.711 -4.313 1.740; H 2.281 -4.725 0.110; H 0.722 -2.847 -2.046; H 2.494 -2.771 -2.123; H 1.547 -1.274 -2.134"}, "LiC10H28NOSi2 (the monomer)": {"search": "The learned potential OrbMol-v2 relaxed 96 shaken starts, with its groups turned and its ligands swung about the metal. DFT relaxed the shape that it has in the crystal's start, and the potential's lowest. The second ended lower, by 13.5 kJ/mol.", "net_unpaired_electrons": 0, "ligand_atoms_at_bonding_distance": "Li has 1 N and 1 O", "dipole_D": 7.29, "symmetry_within_0.3_Å": {"symmetry_number": 1, "is_chiral": true}, "lowest_modes_cm-1": "9 15 27 42 48 58 65 70 85 112 144 151", "structure_Å": "Si 0.160 -1.848 0.506; Si -0.113 -0.282 -2.164; O -0.099 2.309 1.620; N -0.104 -0.503 -0.489; C 2.245 2.211 1.103; C -2.478 2.186 1.886; C 1.220 2.423 2.197; C -1.160 2.420 2.592; C -0.860 -3.372 0.030; C -0.303 -1.412 2.297; C 1.974 -2.399 0.549; C 1.500 -0.728 -3.048; C -0.374 1.600 -2.438; C -1.514 -1.150 -3.091; Li -0.339 1.236 0.062; H 3.259 2.275 1.523; H 2.153 2.981 0.322; H 2.130 1.216 0.642; H -3.308 2.269 2.602; H -2.518 1.175 1.448; H -2.640 2.932 1.093; H 1.323 1.661 2.993; H 1.316 3.422 2.660; H -1.116 3.425 3.050; H -0.994 1.668 3.384; H -1.936 -3.136 0.003; H -0.712 -4.202 0.741; H -0.577 -3.738 -0.971; H 0.313 -0.577 2.675; H -0.147 -2.265 2.979; H -1.363 -1.115 2.375; H 2.629 -1.580 0.891; H 2.130 -3.257 1.224; H 2.319 -2.695 -0.456; H 2.360 -0.208 -2.594; H 1.472 -0.470 -4.120; H 1.695 -1.811 -2.973; H -1.335 1.962 -2.021; H -0.406 1.846 -3.512; H 0.445 2.214 -2.014; H -1.521 -0.894 -4.164; H -2.495 -0.877 -2.668; H -1.415 -2.244 -3.008"}}}, "doubts": ["Some of these results are doubtful; see the notes after them."], "notes_on_the_results": {"doubts": ["Free LiC10H28NOSi2 (the monomer) has 1 mode under 15 cm⁻¹ in size. Unless it's only a group's turning, such a mode swings too far in the harmonic model, and each may overstate the pressure two to four times."]}, "run_times": ["r²SCAN single point on a molecule, to choose its spin, in VASP (86 atoms): 127 s on 32 vCPUs (AMD EPYC).", "rev-vdW-DF2 relaxation of a crystal and its cell in VASP (172 atoms): 1,007 s on 16 vCPUs (AMD EPYC).", "rev-vdW-DF2 force constants of a crystal by finite differences in VASP, 10 runs (344 atoms): 1,806 to 3,832 s each on 32 vCPUs (AMD EPYC, Intel Xeon).", "phonons and free energies from the force constants, in Phonopy (172 atoms): 7 s on 4 vCPUs (Intel Xeon).", "single points on a crystal, up to r²SCAN+rVV10, in VASP (172 atoms): 608 s on 16 vCPUs (AMD EPYC).", "single points on a crystal, up to PBE0, in VASP (172 atoms): 1,529 s on 16 vCPUs (Intel Xeon).", "rev-vdW-DF2 single point on a molecule in its crystal's shape, in VASP (86 atoms): 149 s on 32 vCPUs (AMD EPYC).", "a search of a molecule's shapes, with the learned potential OrbMol-v2, 3 runs (43 to 86 atoms): 265 to 457 s each on 8 vCPUs (AMD EPYC, Intel Xeon).", "rev-vdW-DF2 relaxation of a molecule in VASP, 2 runs (86 atoms): 695 to 711 s each on 32 vCPUs (AMD EPYC, Intel Xeon).", "rev-vdW-DF2 force constants of a molecule by finite differences in VASP, 7 runs (86 atoms): 917 to 1,997 s each on 32 vCPUs (AMD EPYC, Intel Xeon).", "single points on a molecule, up to r²SCAN+rVV10, in VASP (86 atoms): 639 s on 32 vCPUs (AMD EPYC).", "single points on a molecule, up to PBE0, in VASP (86 atoms): 1,679 s on 32 vCPUs (AMD EPYC).", "r²SCAN single point on a molecule, to choose its spin, in VASP (43 atoms): 78 s on 16 vCPUs (AMD EPYC).", "rev-vdW-DF2 relaxation of a molecule in VASP, 2 runs (43 atoms): 903 to 1,570 s each on 16 vCPUs (AMD EPYC).", "rev-vdW-DF2 force constants of a molecule by finite differences in VASP, 6 runs (43 atoms): 1,596 to 2,859 s each on 16 vCPUs (AMD EPYC, Intel Xeon).", "single points on a molecule, up to r²SCAN+rVV10, in VASP (43 atoms): 471 s on 16 vCPUs (AMD EPYC).", "single points on a molecule, up to PBE0, in VASP (43 atoms): 413 s on 16 vCPUs (AMD EPYC)."]}